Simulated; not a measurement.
{"material": "amorphous In₄₇Zn₃₀W₁₄Sn₉ oxide", "family": "amorphous oxide semiconductors", "design": {"base": "In", "second": "Sn", "second_percent": 9, "third": "W", "third_percent": 14, "fourth": "Zn", "fourth_percent": 30}, "nominal_atomic_percent": {"In": 18.04, "O": 61.61, "Sn": 3.45, "W": 5.37, "Zn": 11.52}, "method": "The learned potential PET-MAD-S 1.6 cooled 6 melts of about 100 atoms (starting temperature 2900 to 3300 K) at 65 to 73 K/ps, with its pressure corrected to DFT's, to 45% of their starting temperature, and then to 300 K in a few ps. r²SCAN+rVV10 then relaxed each glass's atoms and volume at 0 K. Springs kept the hot anions from pairing. So fast a quench leaves more disorder than a real glass has, and the composition may really crystallise or unmix. VASP then calculated the cells in r²SCAN+rVV10 at one k-point, without spin. A cell counts as relaxed if no force is over 0.15 eV/Å. A learned potential proposes how the ions follow a strain or a field, and directions in which it slides are pinned. That can leave one cell's modulus a fifth too high. The moduli are Voigt's averages, an upper bound. Neighbours are counted within 1.32 times the cation's usual distance to its three nearest anions, and their means are over the cations. The mean bond length averages each kind of bond's median. The formation energy is from the elements' crystals and molecules, whose runs had their own cutoff and k-meshes, with no correction. The electrons' responses are plain r²SCAN's. ε∞ is from our DFT code, by perturbation theory on a 3×3×3 mesh, with the cells as VASP had relaxed them. The ions' part of κ is VASP's, with Born charges from a finite field at one k-point. The spectrum is VASP's, of independent electrons on a 3×3×3 mesh, with the empty bands raised by HSE06's shift. Tauc's line is fitted where α is 30,000 to 200,000 per cm, and no gap is given where it ends well below the cells' lowest transitions. The index is at 633 nm, from our DFT code's ε∞, with that spectrum's dispersion.", "check_against_measurements": {"summary": "Against measurements on dense films and bulk glasses of oxides and oxynitrides, this method's mean error, and its root-mean-square error in a change, were: density 1% low and 5% (45 cases); Young's modulus 18% low and 21% (29 cases); index 1% high and 3% (34 cases); dielectric constant κ 3% low and 37% (76 cases); Tauc gap 13% low and 23% (31 cases, and 1 with no value). Over amorphous materials of all sorts, they were 1% high and 2% for 50 bond lengths, and 1% high and 13% for 53 coordination numbers. No formation energy or thermal conductivity was compared. Those cases had ε∞ from VASP's finite field at one k-point, so the index and κ with our DFT code's ε∞ haven't been compared with measurements.", "properties": {"density": {"bar": "met", "least_change_taken_as_resolved": "12%"}, "Young's modulus": {"bar": "missed, with an error in a change of 21% (23% among films), against a bar of 11% and 64% for predicting no change", "least_change_taken_as_resolved": "26%"}, "refractive index": {"bar": "missed, with an error in a change of 4.1% among films, against a bar of 3.5% and 19% for predicting no change", "least_change_taken_as_resolved": "7%"}, "dielectric constant κ": {"bar": "missed, with an error in a change of 37% (45% among films), against a bar of 15% and 90% for predicting no change", "least_change_taken_as_resolved": "57%"}, "mean bond length": {"bar": "missed, with an error in a change of 2.7% among films, against a bar of 2% and 22% for predicting no change", "least_change_taken_as_resolved": "4%"}, "mean coordination number": {"bar": "missed, with an error in a change of 13% (15% among films), against a bar of 10% and 69% for predicting no change", "least_change_taken_as_resolved": "17%"}}}, "density_g_per_cm3": {"mean": 6.661, "standard_error": 0.074, "cells": 5}, "youngs_modulus_gpa": {"mean": 93.7, "standard_error": 5.353, "cells": 5}, "refractive_index": {"mean": 2.107, "standard_error": 0.002, "cells": 3}, "static_dielectric_constant": {"mean": 17.412, "standard_error": 1.046, "cells": 3}, "tauc_gap_ev": {"mean": 3.073, "standard_error": 0.174, "cells": 3}, "mean_coordination": {"mean": 5.288, "standard_error": 0.071, "cells": 5}, "mean_bond_length_angstrom": {"mean": 2.07, "standard_error": 0.005, "cells": 5}, "formation_energy_ev_per_atom": {"mean": -1.837, "standard_error": 0.009, "cells": 5}, "reuss_lower_bound_on_youngs_modulus_gpa": 86.465, "neighbours": {"In": {"O": {"number": 5.644, "median_distance_angstrom": 2.152}}, "O": {"In": {"number": 1.66, "median_distance_angstrom": 2.152}, "Sn": {"number": 0.346, "median_distance_angstrom": 2.059}, "W": {"number": 0.448, "median_distance_angstrom": 1.865}, "Zn": {"number": 0.846, "median_distance_angstrom": 2.02}}, "Sn": {"O": {"number": 5.889, "median_distance_angstrom": 2.059}}, "W": {"O": {"number": 5.269, "median_distance_angstrom": 1.865}}, "Zn": {"O": {"number": 4.544, "median_distance_angstrom": 2.02}}}, "spectrum": {"note": "Near and below the gap it includes the defect states that so fast a quench leaves.", "photon_energy_ev": [2.1, 2.6, 3.1, 3.6, 4.1, 4.6, 5.1, 5.6, 6.1], "epsilon_2": [0.0, 0.006, 0.091, 0.351, 0.727, 1.444, 2.223, 2.746, 3.15]}, "notes_on_the_results": {"remarks": ["Cell 2 gave no relaxation. The relaxation stalled.", "HSE06's highest filled and lowest empty levels at Γ, which may be a defect's, lie 2.56, 2.85, 3.20 eV apart in the cells. It puts the six levels on each side of the gap 1.13 eV further apart, on average, than r²SCAN does.", "Tauc's line is fitted to the cells' mean r²SCAN spectrum of independent electrons, raised by that much, where α is 30,000 to 200,000 cm⁻¹. α first reaches 10,000 cm⁻¹ at 3.25 eV and 100,000 cm⁻¹ at 4.40 eV.", "The cells' own indices are 2.111, 2.105, 2.105, and those cells' mean density is 6.551 g/cm³."]}, "run_times": ["r²SCAN response to a field in our DFT code, 3 runs (99 to 101 atoms): 33 to 36 s each on one H100."]}